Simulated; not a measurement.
{"formula": "Ag2TeS3", "space_group": "Cc", "property": "point defect", "of": {"defect": "Nb on Te's site"}, "method": {"name": "HSE06 supercell at one k-point, with the atoms held where r²SCAN left them after a search in PBEsol, and corrected for its size", "program": "VASP 6.6.1, with our DFT code for the band gap and the permittivities, and pydefect 0.10.1 for the correction"}, "notes": ["Charges from +1 to −1 were calculated, in a supercell of 48 atoms whose images lie 11.4 Å apart. There, at one mean-value k-point, away from Γ, VASP relaxed twelve defect structures with PBEsol, and then, with r²SCAN, the best at each charge that the defect held. A relaxation stops, often at its first step in the second functional, once it is predicted to gain under 4 meV more in the first or 8 meV in the second, and that gain is counted. One that runs out of steps may have up to 50 meV left. The size correction (after Kumagai and Oba) uses a static permittivity of 10.0 to 14.6 by axis.", "Where Nb has a partly filled d or f shell, its levels are less sure, since its structures and spins come from semilocal functionals, and a hybrid too can misplace such a shell.", "Only the nearest neighbours are listed, so longer bonds may be left out.", "The remaining notes are on the crystal's structure and ground state.", "r²SCAN puts Cu's and Ag's filled d levels too high, so such a compound's gap is typically 0.6 to 1.1 eV too narrow, and can close."], "values": {"host_band_gap_eV": 2.27, "stable_charges": [1, 0, -1], "transition_levels": [{"charges": "+1/0", "above_valence_band_eV": 0.96, "below_conduction_band_eV": 1.31}, {"charges": "0/-1", "above_valence_band_eV": 1.35, "below_conduction_band_eV": 0.92}]}, "structure": {"cell": {"a": 6.832, "b": 11.562, "c": 7.987, "beta": 115.79}, "sites": [["Ag", "4a", 0, 0.0499, 0], ["Ag", "4a", 0.004, 0.2808, 0.455], ["Te", "4a", 0.0149, 0.3954, 0.9857], ["S", "4a", 0.2308, 0.2287, 0.1007], ["S", "4a", 0.2598, 0.4601, 0.6801], ["S", "4a", 0.281, 0.128, 0.6375]], "relaxed_in": "r²SCAN", "starting_structure": "a measured one from the Crystallography Open Database"}, "ground_state": {"method": "r²SCAN", "program": "our DFT code", "energy_above_hull_meV_per_atom": 0, "magnetic_order": "none"}, "notes_on_the_results": {"notes": ["VASP then ran HSE06 on three of the defect's structures and on the perfect cell, with the atoms held. Those are the states that were stable in r²SCAN or might become so, with any other spin that lay lowest in PBEsol but that neither of the two could hold, and the hybrid hasn't tested any other charge. The valence-band top is the perfect cell's highest level, moved by r²SCAN's step from its k-point to the true top, and the gap of 2.3 eV is HSE06's by our DFT code. These values leave out spin–orbit coupling, which narrows the ground state's gap by 0.04 eV.", "As the Fermi level rises through the gap, the defect's charge goes from +1 to 0, then −1. (+1/0) lies 0.96 eV above the valence-band top and 1.31 eV below the conduction-band bottom. (0/−1) lies 1.35 eV above the valence-band top and 0.92 eV below the conduction-band bottom.", "Counting from the valence-band top, the study from r²SCAN's energies, in the same gap, has (+1/0) at 0.99 eV; (0/−1) at 1.42 eV.", "At a charge of +1, it has 4 S at 2.25 to 2.46 Å, where Te had 3 S at 2.36 to 2.40 Å, and lies 0.5 Å off the site. At a charge of 0, with one unpaired electron and 48% of the atoms' spin on one Te, it has 4 S at 2.28 to 2.33 Å, where Te had 3 S at 2.36 to 2.40 Å, and lies 0.4 Å off the site, and one S atom has moved 1.0 Å towards the defect's site. At a charge of −1, it has 4 S at 2.24 to 2.34 Å, where Te had 3 S at 2.36 to 2.40 Å, and lies 0.5 Å off the site, and one S atom has moved 1.2 Å towards the defect's site."], "on_the_method": {"known_error": "Twenty donors' levels were 0.13 eV from measured ones on average, but the eight deeper than 0.1 eV were 0.3 off and the worst 1.2."}}, "run_times": {"this_property": ["Our DFT code, r²SCAN single point (12 atoms, 36 k-points): 12 s on 4 vCPUs (Intel Xeon).", "Our DFT code, HSE06 single point with band energies (12 atoms, 36 k-points, bands at 3 k-points): 1.9 min on 16 vCPUs (Intel Xeon).", "Our DFT code, r²SCAN single point with band energies (12 atoms, 84 k-points, bands at 4 k-points): 25 s on 4 vCPUs (Intel Xeon).", "Our DFT code, r²SCAN DFPT Γ-point phonons, permittivity and Born charges with their ground state (12 atoms, 63 k-points, further k-points of its own for the field's response): 84 s on 16 vCPUs (AMD EPYC).", "pydefect, finite-size charge corrections, 13 runs: 3 to 4 s each on 4 vCPUs (AMD EPYC), summing to 40 s.", "Its runs, timed or not, include those on the perfect crystal, and the semilocal search for the defect's structures."]}}